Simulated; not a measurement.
{"material": "amorphous Ta₀.₇Ca₀.₃O₂.₀₅ on monolayer WS₂", "family": "amorphous insulators on monolayer channels", "design": {"channel": "WS2", "host": "Ta", "guest": "Ca", "share": 0.3, "nitrogen": 0}, "what": "one periodic stack of amorphous Ta₀.₇Ca₀.₃O₂.₀₅ and monolayer WS₂, with two interfaces", "formula": "Ca11Ta26W12H8O80S24", "method": "A stack is periodic, with one perfect trigonal prismatic sheet of 12 formula units between the two faces of a film of the insulator. The film was melted and quenched alone by the learned potential PET-MAD, with every mass set to 25 u, and four hydrogens on each face, which extra anions balance (two H₂O in an oxide). Restraints kept it within 21 Å, the anions apart, and each hydrogen on an anion near its face. That potential, with D3's dispersion, laid the sheet on the film and set the stack's height. Then r²SCAN+rVV10 relaxed its atoms for up to about eight steps at Γ, and r²SCAN at one other k-point lined up the sheet and the film's middle by the potentials at their atoms. The insulator's edges are medians over 6 cells of the glass alone, which PET-MAD quenched and r²SCAN relaxed. They are from PBE0 with 1/ε∞ of exact exchange, in one snapshot of PET-MAD's zero-point and 300 K vibrations. The sheet is cut from the 2H crystal, as r²SCAN+rVV10 relaxes that. Its edges are the free sheet's in HSE06, each moved as spin–orbit coupling moves r²SCAN's. The code is our DFT code, but for the crystal, the spin–orbit shifts and the glass's ε∞, which are VASP's.", "check_against_measurements": {"summary": "This method failed its check, against 20 barriers for holes by photoemission on MoS₂ and WS₂ of one or more layers. A change of insulator was 1.31 eV off (root mean square), where 0.5 was allowed and predicting no change gives 1.28. The values were 1.0 eV off, and the worst, one each of TiO₂ and ZnO, 2.5 eV. Three changes of channel on silica were 0.95 eV off, against 0.57. Six conduction edges by internal photoemission were from 0.4 eV too low to 1.4 eV too high. These figures are from before hydrogen was tethered to the anions in the melt. The channel's gap, which the barrier for electrons subtracts, is unchecked, as are the density, the permittivity and the bonds.", "properties": {}}, "caveats": ["The barriers rest on the dipoles of the film's faces, which the potential and the assumed amount of hydrogen set, and the standard errors leave that out. The potential feels no long-range field, and nothing keeps a film unpolarised. So a stack's barriers are for the film's middle, between faces whose own can differ by 2 eV. An insulator that is grown on a sheet may meet it quite differently, and its screening of the sheet's gap isn't included.", "A stack has a gap if r²SCAN gives it over 0.3 eV at its one k-point. The others are averaged in, and the mean is unsound if they are the majority.", "By our own rule, a cell is partly crystallised if its cations' strongest Bragg peak is over half a perfect crystal's. Glassy ones have 0.15 to 0.4 of it, and some lie between.", "The hybrid's gaps of these glasses can miss those of real films by about 2 eV either way. Silica's is 9.9 eV against a measured 8.9 (Afanas'ev and Stesmans, 2000).", "The quick quench leaves defects in some films, such as molecules of water, or silicon with under four anions."], "this_stack": {"electron_barrier_ev": 1.296, "hole_barrier_ev": 2.638, "r2scan_gap_at_one_k_point_ev": 2.505}, "mean_of_all_stacks": {"electron_barrier_ev": 1.362, "hole_barrier_ev": 2.572, "percent_with_a_gap": 100.0}, "partly_crystallised": false, "strongest_bragg_peak_of_the_cations": 0.222, "closest_pair_across_without_hydrogen": {"atoms": "S–O", "angstrom": 2.97}, "hydrogens_on_no_anion": 0, "quench_ps": 15.3, "structure_from_learned_potential": {"lattice_angstrom": [[10.97, 0.0, 0.0], [-5.485, 9.5, 0.0], [0.0, 0.0, 27.161]], "sites_fractional": [["W", 0.1549, 0.6684, 0.0551], ["S", 0.8203, 0.3325, 0.9979], ["S", 0.8198, 0.3356, 0.1132], ["W", 0.3201, 0.0005, 0.0555], ["S", 0.9873, 0.6671, 0.9971], ["S", 0.9857, 0.6691, 0.1096], ["W", 0.1537, 0.1671, 0.0559], ["S", 0.8183, 0.8343, 0.9974], ["S", 0.8204, 0.834, 0.1125], ["W", 0.3206, 0.5004, 0.0565], ["S", 0.9871, 0.1674, 0.9985], ["S", 0.9864, 0.1665, 0.1136], ["W", 0.4865, 0.834, 0.0556], ["S", 0.1532, 0.4985, 0.9997], ["S", 0.1531, 0.5022, 0.1134], ["W", 0.4866, 0.3335, 0.0558], ["S", 0.155, 0.0025, 0.9975], ["S", 0.1525, 0.9994, 0.1129], ["W", 0.6531, 0.6675, 0.0552], ["S", 0.3203, 0.3347, 0.9986], ["S", 0.3204, 0.3338, 0.1137], ["W", 0.8202, 0.0008, 0.0555], ["S", 0.4852, 0.6664, 0.9985], ["S", 0.4877, 0.6684, 0.1134], ["W", 0.6535, 0.1673, 0.0557], ["S", 0.3211, 0.8343, 0.9978], ["S", 0.3196, 0.8338, 0.1131], ["W", 0.8187, 0.499, 0.0545], ["S", 0.4873, 0.1674, 0.9981], ["S", 0.4867, 0.167, 0.1133], ["W", 0.9869, 0.8364, 0.0541], ["S", 0.6522, 0.5004, 0.9977], ["S", 0.6546, 0.5016, 0.1126], ["W", 0.9856, 0.3327, 0.0563], ["S", 0.6533, 0.0003, 0.9982], ["S", 0.6536, 0.0007, 0.1131], ["O", 0.8305, 0.8624, 0.3361], ["Ca", 0.2453, 0.8547, 0.5377], ["O", 0.8906, 0.7816, 0.6366], ["O", 0.2704, 0.7999, 0.3228], ["Ca", 0.338, 0.6396, 0.6642], ["Ta", 0.6348, 0.0992, 0.3192], ["Ta", 0.9976, 0.3077, 0.6827], ["Ca", 0.5564, 0.8921, 0.4421], ["O", 0.0217, 0.3741, 0.4327], ["O", 0.3465, 0.5536, 0.4412], ["O", 0.9959, 0.7556, 0.3037], ["O", 0.4094, 0.6401, 0.3391], ["O", 0.4436, 0.3543, 0.5785], ["Ta", 0.3299, 0.3257, 0.7058], ["O", 0.5735, 0.7482, 0.6358], ["Ta", 0.4935, 0.5807, 0.385], ["O", 0.7846, 0.4165, 0.7528], ["O", 0.4492, 0.886, 0.5744], ["Ta", 0.9752, 0.4099, 0.3629], ["Ta", 0.3845, 0.1833, 0.6013], ["O", 0.5774, 0.2139, 0.441], ["O", 0.6651, 0.6068, 0.5863], ["O", 0.9813, 0.9492, 0.7816], ["O", 0.6226, 0.7312, 0.4229], ["Ta", 0.5436, 0.2787, 0.4969], ["Ta", 0.4268, 0.7922, 0.2943], ["O", 0.6182, 0.8113, 0.8971], ["O", 0.7125, 0.3542, 0.5372], ["O", 0.7647, 0.0195, 0.5892], ["O", 0.8105, 0.2877, 0.6689], ["O", 0.9391, 0.9325, 0.2419], ["O", 0.7881, 0.0521, 0.4506], ["O", 0.6524, 0.9299, 0.7937], ["Ta", 0.5887, 0.7635, 0.8354], ["Ta", 0.6519, 0.2983, 0.7013], ["O", 0.9067, 0.5482, 0.5933], ["O", 0.152, 0.599, 0.7882], ["Ta", 0.7733, 0.5587, 0.5461], ["O", 0.5459, 0.9357, 0.358], ["O", 0.6009, 0.7767, 0.5182], ["Ta", 0.9831, 0.5349, 0.751], ["Ca", 0.2019, 0.2303, 0.3601], ["O", 0.1991, 0.173, 0.2675], ["O", 0.0749, 0.3312, 0.3395], ["O", 0.1891, 0.9677, 0.4718], ["O", 0.9168, 0.2851, 0.5239], ["Ca", 0.8223, 0.8395, 0.4706], ["O", 0.0993, 0.1627, 0.4374], ["O", 0.7945, 0.0865, 0.285], ["O", 0.1981, 0.8953, 0.2417], ["O", 0.9818, 0.3519, 0.7508], ["O", 0.9676, 0.1318, 0.6913], ["O", 0.7896, 0.2517, 0.3577], ["O", 0.5994, 0.1207, 0.7335], ["O", 0.2067, 0.4059, 0.686], ["O", 0.0488, 0.5484, 0.6836], ["O", 0.939, 0.6478, 0.8076], ["O", 0.3105, 0.7895, 0.4561], ["O", 0.2236, 0.6209, 0.8974], ["O", 0.4898, 0.3019, 0.7236], ["O", 0.1964, 0.0728, 0.5666], ["O", 0.537, 0.1911, 0.3173], ["Ta", 0.6644, 0.6357, 0.66], ["O", 0.8478, 0.5153, 0.3662], ["O", 0.165, 0.0094, 0.3427], ["O", 0.0096, 0.6174, 0.2126], ["O", 0.2909, 0.6814, 0.2457], ["O", 0.2407, 0.2596, 0.7628], ["O", 0.5211, 0.9727, 0.2656], ["O", 0.6266, 0.4895, 0.4918], ["O", 0.545, 0.2057, 0.6383], ["O", 0.1432, 0.3622, 0.2379], ["Ta", 0.9897, 0.6821, 0.6456], ["O", 0.2672, 0.1797, 0.6573], ["O", 0.5992, 0.7798, 0.2665], ["Ta", 0.8542, 0.6873, 0.3554], ["Ta", 0.4965, 0.9475, 0.7668], ["Ta", 0.9549, 0.1949, 0.4724], ["O", 0.7317, 0.7166, 0.819], ["Ta", 0.1785, 0.1165, 0.4955], ["Ca", 0.9821, 0.0308, 0.6113], ["Ta", 0.1249, 0.6904, 0.2685], ["O", 0.747, 0.7485, 0.7176], ["O", 0.901, 0.7183, 0.5161], ["Ta", 0.2003, 0.5934, 0.4491], ["Ca", 0.4396, 0.5138, 0.5217], ["O", 0.6512, 0.5839, 0.3494], ["Ta", 0.114, 0.9752, 0.277], ["O", 0.4184, 0.3853, 0.387], ["O", 0.1579, 0.7994, 0.6192], ["O", 0.41, 0.816, 0.7205], ["O", 0.4491, 0.1199, 0.542], ["O", 0.1255, 0.3605, 0.8423], ["Ta", 0.5963, 0.8553, 0.5784], ["Ta", 0.8714, 0.7679, 0.7694], ["O", 0.372, 0.001, 0.7976], ["Ca", 0.0221, 0.1739, 0.7861], ["Ta", 0.7843, 0.9142, 0.2786], ["Ca", 0.1861, 0.8599, 0.3962], ["Ca", 0.7553, 0.2228, 0.5895], ["Ca", 0.6114, 0.3534, 0.3732], ["O", 0.4249, 0.5751, 0.8273], ["O", 0.2881, 0.5524, 0.5837], ["Ta", 0.1148, 0.4294, 0.5561], ["O", 0.1785, 0.3378, 0.5167], ["O", 0.7172, 0.4982, 0.67], ["O", 0.3639, 0.2715, 0.4851], ["O", 0.9777, 0.7062, 0.7218], ["O", 0.9814, 0.0591, 0.5175], ["Ta", 0.2403, 0.5457, 0.837], ["O", 0.1187, 0.5766, 0.5133], ["O", 0.4809, 0.5217, 0.6872], ["O", 0.0292, 0.5205, 0.3017], ["O", 0.0162, 0.3121, 0.6104], ["O", 0.1108, 0.6097, 0.3937], ["O", 0.9408, 0.7794, 0.411], ["O", 0.4078, 0.7977, 0.8283], ["H", 0.1853, 0.2446, 0.2493], ["H", 0.1057, 0.3625, 0.2706], ["H", 0.0022, 0.6621, 0.183], ["H", 0.2086, 0.4603, 0.2312], ["H", 0.1821, 0.5679, 0.9274], ["H", 0.8925, 0.6042, 0.838], ["H", 0.3862, 0.8407, 0.8554], ["H", 0.3626, 0.0796, 0.7867]]}, "structure_after_r2scan": {"lattice_angstrom": [[10.97, 0.0, 0.0], [-5.485, 9.5, 0.0], [0.0, 0.0, 27.161]], "sites_fractional": [["W", 0.0962, 0.6644, 0.0577], ["S", 0.7617, 0.3292, 1.0], ["S", 0.7617, 0.3305, 0.1158], ["W", 0.2622, 0.9969, 0.0579], ["S", 0.9288, 0.6643, 0.9998], ["S", 0.9271, 0.6647, 0.1137], ["W", 0.0957, 0.1641, 0.0581], ["S", 0.7621, 0.831, 0.9999], ["S", 0.7623, 0.8307, 0.1158], ["W", 0.2631, 0.4972, 0.0582], ["S", 0.9287, 0.1634, 0.0003], ["S", 0.9286, 0.1634, 0.116], ["W", 0.4288, 0.8302, 0.058], ["S", 0.0948, 0.4958, 0.0011], ["S", 0.0956, 0.497, 0.1156], ["W", 0.4288, 0.3303, 0.0578], ["S", 0.0962, 0.9984, 1.0], ["S", 0.0957, 0.9973, 0.1157], ["W", 0.5959, 0.6641, 0.0578], ["S", 0.2622, 0.3306, 0.0002], ["S", 0.2628, 0.3305, 0.1159], ["W", 0.7619, 0.9969, 0.0579], ["S", 0.4294, 0.6639, 0.0002], ["S", 0.4296, 0.664, 0.1159], ["W", 0.5953, 0.1633, 0.058], ["S", 0.2628, 0.8308, 1.0], ["S", 0.2621, 0.8303, 0.1158], ["W", 0.7609, 0.4959, 0.0573], ["S", 0.4289, 0.1635, 0.0001], ["S", 0.4286, 0.1635, 0.1158], ["W", 0.9288, 0.8323, 0.0574], ["S", 0.5948, 0.497, 0.9998], ["S", 0.5955, 0.4969, 0.1155], ["W", 0.9278, 0.3293, 0.0582], ["S", 0.5953, 0.9967, 0.0001], ["S", 0.5953, 0.9968, 0.1159], ["O", 0.8546, 0.8696, 0.3345], ["Ca", 0.2661, 0.8584, 0.536], ["O", 0.906, 0.7789, 0.6372], ["O", 0.2906, 0.8016, 0.3207], ["Ca", 0.359, 0.6385, 0.6635], ["Ta", 0.654, 0.1003, 0.3186], ["Ta", 0.0144, 0.3084, 0.6827], ["Ca", 0.5739, 0.8881, 0.4415], ["O", 0.0416, 0.3787, 0.4316], ["O", 0.3684, 0.5593, 0.4396], ["O", 0.0164, 0.7578, 0.3022], ["O", 0.4298, 0.6423, 0.3377], ["O", 0.459, 0.3562, 0.5795], ["Ta", 0.3453, 0.3254, 0.7058], ["O", 0.5917, 0.7484, 0.6348], ["Ta", 0.5151, 0.5827, 0.3833], ["O", 0.7974, 0.4097, 0.7535], ["O", 0.4692, 0.8894, 0.5735], ["Ta", 0.9979, 0.4152, 0.3604], ["Ta", 0.3995, 0.1839, 0.6011], ["O", 0.595, 0.2164, 0.4405], ["O", 0.6839, 0.6069, 0.586], ["O", 0.9943, 0.95, 0.7813], ["O", 0.6456, 0.7314, 0.4214], ["Ta", 0.5608, 0.2798, 0.4966], ["Ta", 0.4481, 0.7936, 0.2924], ["O", 0.6292, 0.8102, 0.8966], ["O", 0.7289, 0.3544, 0.5374], ["O", 0.7832, 0.0196, 0.5881], ["O", 0.8253, 0.2862, 0.6695], ["O", 0.9571, 0.931, 0.2398], ["O", 0.8064, 0.0535, 0.4489], ["O", 0.6605, 0.9247, 0.7926], ["Ta", 0.5989, 0.7601, 0.8353], ["Ta", 0.6656, 0.2949, 0.7011], ["O", 0.9238, 0.548, 0.5935], ["O", 0.1586, 0.5948, 0.7914], ["Ta", 0.7922, 0.5598, 0.5456], ["O", 0.5667, 0.9375, 0.3576], ["O", 0.6193, 0.7783, 0.5171], ["Ta", 0.9946, 0.5336, 0.752], ["Ca", 0.2234, 0.2326, 0.3585], ["O", 0.2123, 0.1748, 0.2675], ["O", 0.0964, 0.3346, 0.3382], ["O", 0.2093, 0.9737, 0.4705], ["O", 0.935, 0.2865, 0.5226], ["Ca", 0.8449, 0.8418, 0.4691], ["O", 0.1202, 0.1688, 0.4361], ["O", 0.8153, 0.0892, 0.2844], ["O", 0.2211, 0.9026, 0.2418], ["O", 0.9995, 0.351, 0.7505], ["O", 0.984, 0.1315, 0.6879], ["O", 0.8103, 0.2579, 0.3559], ["O", 0.6071, 0.1159, 0.7326], ["O", 0.2234, 0.4058, 0.6845], ["O", 0.0613, 0.5476, 0.6843], ["O", 0.943, 0.641, 0.8079], ["O", 0.3283, 0.7906, 0.4556], ["O", 0.2364, 0.6189, 0.9006], ["O", 0.5065, 0.3051, 0.7236], ["O", 0.2126, 0.077, 0.5657], ["O", 0.5544, 0.1905, 0.318], ["Ta", 0.6817, 0.6347, 0.6595], ["O", 0.8708, 0.5222, 0.365], ["O", 0.1847, 0.0115, 0.3421], ["O", 0.0335, 0.6297, 0.2101], ["O", 0.3122, 0.6845, 0.2438], ["O", 0.256, 0.2638, 0.7631], ["O", 0.5427, 0.9756, 0.2646], ["O", 0.6452, 0.4912, 0.4919], ["O", 0.5604, 0.2062, 0.6381], ["O", 0.1607, 0.3645, 0.2346], ["Ta", 0.0076, 0.6813, 0.6459], ["O", 0.2836, 0.1783, 0.6578], ["O", 0.619, 0.7816, 0.2652], ["Ta", 0.875, 0.6928, 0.3537], ["Ta", 0.5056, 0.9428, 0.7663], ["Ta", 0.9724, 0.1973, 0.4709], ["O", 0.7428, 0.7146, 0.8184], ["Ta", 0.1971, 0.1216, 0.4943], ["Ca", 0.9976, 0.0263, 0.6113], ["Ta", 0.1475, 0.6955, 0.2659], ["O", 0.7611, 0.7478, 0.7173], ["O", 0.9202, 0.7199, 0.5158], ["Ta", 0.2182, 0.5935, 0.4477], ["Ca", 0.4565, 0.514, 0.521], ["O", 0.672, 0.5872, 0.3466], ["Ta", 0.1311, 0.9768, 0.2765], ["O", 0.4413, 0.3881, 0.3861], ["O", 0.1741, 0.7998, 0.6184], ["O", 0.4174, 0.8105, 0.7203], ["O", 0.4639, 0.1212, 0.5416], ["O", 0.1373, 0.3599, 0.8446], ["Ta", 0.6144, 0.856, 0.5775], ["Ta", 0.8846, 0.7682, 0.7693], ["O", 0.386, 0.0, 0.799], ["Ca", 0.0388, 0.1755, 0.7889], ["Ta", 0.8046, 0.9173, 0.2766], ["Ca", 0.2078, 0.8628, 0.3948], ["Ca", 0.7778, 0.2266, 0.5893], ["Ca", 0.6359, 0.358, 0.3719], ["O", 0.4342, 0.5721, 0.8275], ["O", 0.3076, 0.5558, 0.5819], ["Ta", 0.1326, 0.4337, 0.555], ["O", 0.1956, 0.3402, 0.5159], ["O", 0.7333, 0.4965, 0.6701], ["O", 0.3834, 0.2772, 0.4849], ["O", 0.9916, 0.7051, 0.7224], ["O", 0.9993, 0.0616, 0.5155], ["Ta", 0.2514, 0.5449, 0.8398], ["O", 0.1347, 0.5777, 0.5117], ["O", 0.4968, 0.5216, 0.6866], ["O", 0.0503, 0.5244, 0.2993], ["O", 0.0312, 0.3246, 0.6102], ["O", 0.1344, 0.6134, 0.3914], ["O", 0.9618, 0.7828, 0.4097], ["O", 0.4163, 0.7942, 0.8287], ["H", 0.1994, 0.2459, 0.2483], ["H", 0.1201, 0.3667, 0.2664], ["H", 0.998, 0.6591, 0.1827], ["H", 0.2319, 0.4614, 0.2285], ["H", 0.1762, 0.5644, 0.9278], ["H", 0.8802, 0.5888, 0.8345], ["H", 0.3964, 0.8405, 0.8552], ["H", 0.3812, 0.0813, 0.7881]]}, "definitions": "The barrier for holes is the channel's valence edge less the insulator's, and that for electrons is the insulator's conduction edge less the channel's. By our own rule, the glass's valence edge passes over one filled level for every 20 anions, which in oxides usually puts it 0.2 to 0.7 eV under the highest, and with nitrogen can put it further. Its conduction edge passes over up to as many empty levels that are spread over fewer than ten atoms.", "run_times": ["r²SCAN and HSE06 on the channel in our DFT code, 2 runs (3 to 12 atoms): 22 to 28 s each on 16 vCPUs (AMD EPYC, Intel Xeon).", "melt, quench and vibrations of the glass with PET-MAD, 6 runs (104 atoms): 1,608 to 1,800 s each on 4 vCPUs (AMD EPYC).", "r²SCAN relaxation of the glass in our DFT code, 6 runs (104 atoms): 127 to 1,175 s each on 16 vCPUs (AMD EPYC, Intel Xeon).", "levels of the glass in our DFT code, once with HSE06 and twice with dielectric-dependent PBE0, 6 runs (104 atoms): 307 to 960 s each on 16 vCPUs (AMD EPYC, Intel Xeon).", "melt and quench of the film with PET-MAD, 16 runs (125 atoms): 1,939 to 2,838 s each on 4 vCPUs (AMD EPYC).", "relaxation of the sheet on the film with PET-MAD and D3, 16 runs (161 atoms): 454 to 661 s each on 4 vCPUs (AMD EPYC).", "r²SCAN+rVV10 relaxation of the stack in our DFT code, 16 runs (161 atoms): 71 to 257 s each on 16 vCPUs (AMD EPYC, Intel Xeon)."]}